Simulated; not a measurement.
{"formula": "YbCu2", "space_group": "P6_3/mmc", "property": "Bader charges", "method": {"name": "r²SCAN, with Bader's analysis of the density", "program": "our DFT code", "known_error": "In our tests on over 100 crystals, our DFT code's and VASP's mean charges of an element differed by 0.01 e in the median, and by about 0.3 e at most, in perchlorates, where our DFT code's match a calculation with all the electrons."}, "notes": ["A Bader charge is not an oxidation state: in a salt it's usually smaller, and in an alloy it also counts how the atoms share the space.", "Our own script averages the atoms' charges, and gives any maximum of the density on a bond between two like atoms of a non-metal or metalloid to those atoms.", "Electrons between the atoms, as in an electride, count as an atom's unless the density has a maximum there.", "The values leave out spin–orbit coupling.", "The remaining notes are on the crystal's structure and ground state.", "A real form can lie above another if it is made at high pressure or temperature. DFT can also misrank two forms, as r²SCAN puts rutile above anatase, and hcp Co above bcc.", "r²SCAN binds trivalent Yb too weakly, by about 0.6 eV for each Yb atom beyond its usual error, and divalent YbCl₂ by 0.4, in our tests against measurement. It also puts Yb's filled 4f levels too high, which narrows the gap of a compound of divalent Yb or closes it."], "caution": "The crystal's structure or ground state is in some doubt; see the notes after the results.", "values": {"mean_charges_e": {"Yb": 1.21, "Cu": -0.61}, "mean_basin_volumes_Å3": {"Yb": 15.9, "Cu": 16.4}}, "structure": {"cell": {"a": 5.174, "c": 8.412}, "sites": [["Yb", "4f", "1/3", "2/3", 0.0591], ["Cu", "2a", 0, 0, 0], ["Cu", "6h", 0.835, 0.67, 0.25]], "relaxed_in": "r²SCAN", "starting_structure": "a calculated one from the Materials Project"}, "ground_state": {"method": "r²SCAN", "program": "our DFT code", "energy_above_hull_meV_per_atom": 8, "magnetic_order": "none"}, "notes_on_the_results": {"notes": ["The remaining notes are on the crystal's structure and ground state.", "The crystal lies 8 meV per atom above another structure of this formula, a measured one (COD 1524587) in space group Imma.", "Spin–orbit coupling takes the ground state's density of states at the Fermi level from 0.63 to 1.13 per eV per atom. So large a change may come from a sharp peak, and is then unreliable."]}, "run_times": {"this_property": ["Our DFT code, r²SCAN single point with Bader charges (12 atoms, 600 k-points): 71 s on 4 vCPUs (Intel Xeon)."]}}